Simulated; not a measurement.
{"formula": "PbBeF4", "space_group": "Pnma", "property": "refractive index and optical absorption", "method": {"name": "r²SCAN+rVV10 by independent particles, moved to HSE06's gap, without excitons, local fields, phonons or spin–orbit coupling", "program": "dft", "known_error": "In our tests on 54 crystals with direct gaps over 1.2 eV, it missed the refractive index measured below the gap by 3% on average, while Abbe numbers were about a quarter too high, and absorption near the edge was often only half the measured."}, "notes": ["Local fields would lower the index and the absorption most for light polarised perpendicular to its layers. In our tests on four layered semiconductors, that index less the one within the layers was 0.2 to 0.6 too high, so a large birefringence may be half the real one, and a small one many times too small or of the wrong sign. If p, d or f levels of Pb form a band edge, spin–orbit coupling mixes them, which can brighten a weak or forbidden transition, though not one that parity forbids, and can shrink the spread between polarisations.", "The onsets share the error of HSE06's gap. In our tests on ten halides of Tl or Pb, HSE06 without spin–orbit coupling missed the measured gap by 0.3 eV on average, either way.", "In our tests on five halides of Tl or Pb, HSE06's gap with the coupling was 0.4 to 1.0 eV narrower than the measured one.", "Coordinates of k are in the reciprocal axes of the conventional cell.", "The remaining notes are on the crystal's structure and ground state.", "Without spin–orbit coupling, the gap in r²SCAN+rVV10 of a halide of Tl or Pb is typically about 10% too narrow.", "With spin–orbit coupling a gap in r²SCAN+rVV10 is usually too narrow, so it needn't be nearer the real one than the gap without."], "caution": "Some of these results are doubtful; see the notes after them.", "structure": {"cell": {"a": 8.736, "b": 5.334, "c": 6.996}, "sites": [["Pb", "4c", 0.2428, 0.25, 0.2512], ["Be", "4c", 0.0584, 0.25, 0.764], ["F", "4c", 0.1328, 0.25, 0.5622], ["F", "4c", 0.2003, 0.25, 0.9021], ["F", "8d", -0.0329, 0.0091, 0.7954]], "relaxed_in": "r²SCAN+rVV10", "starting_structure": "a calculated one from the Materials Project"}, "values": {"refractive_index_at_long_wavelengths": 1.62, "electronic_permittivity": 2.63, "refractive_index_at_589_nm": 1.64, "refractive_index_at_589_nm_by_polarisation": {"along a": 1.63, "along b": 1.65, "along c": 1.63}, "birefringence_at_long_wavelengths": 0.016, "birefringence_at_589_nm": 0.018, "abbe_number": 50, "onset_of_direct_absorption_at_1_per_μm_eV": 6.84, "onset_above_band_gap_eV": 0.12, "onset_of_direct_absorption_at_10_per_μm_eV": 7.07, "direct_absorption_at_589_nm_per_μm": 0, "efficiency_of_an_ideal_solar_cell_0.5_μm_thick_by_direct_absorption_percent": 0.0}, "measured": ["Measured on BePbF4 (phase not stated): refractive index 1.612 (at 589 nm, least principal value).", "Measured on BePbF4 (phase not stated): refractive index 1.62 (at 589 nm, greatest principal value)."], "ground_state": {"method": "r²SCAN+rVV10", "program": "dft", "energy_above_hull_meV_per_atom": 58, "magnetic_order": "none"}, "notes_on_the_results": {"notes": ["Every transition is moved up by 0.92 eV, which makes the least direct gap 6.72 eV, as in HSE06. That is also its band gap.", "The transition across r²SCAN+rVV10's least direct gap, at the zone-boundary point k = (0, 0.5, 0.5), is forbidden or nearly so: its Kane energy 2|p|²/m is under 0.01 eV. The first transition at that point whose mean Kane energy is 1 eV or more lies 0.13 eV higher.", "Some polarisation reaches 1 per μm at 6.83 eV, and at 7.48 eV all of them do, a spread of 0.65 eV. By axis, it is first reached at 7.48 eV along a, 6.83 eV along b and 6.85 eV along c.", "Up to 14 eV, the mean ε₂, smoothed, has peaks of 3.6 at 8.0 eV and 5.1 at 9.0 eV.", "Spin–orbit coupling, which is left out, narrows the least direct gap by 0.44 eV, and may move the onsets by as much.", "The remaining notes are on the crystal's structure and ground state.", "The crystal's relaxation moved far from the starting structure.", "The crystal lies 58 meV per atom above another structure of this formula, one built by analogy with a form of SrBeF₄, in space group P2_1/c."]}, "run_times": {"this_property": ["HSE06 single point with band energies (24 atoms, 24 k-points, bands at 5 k-points): 34 s on 16 vCPUs (AMD EPYC).", "r²SCAN+rVV10 single point with independent-particle optics, 2 runs (24 atoms, 48 k-points): 28 s (1 k-point for the optics, 49 empty bands) and 8.0 min (76 empty bands) on 4 vCPUs (AMD EPYC).", "Together these used 43 vCPU-minutes."]}}